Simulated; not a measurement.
{"formula": "Nb3Mo3AlSn", "space_group": "R3", "property": "orbital make-up of the electronic states", "method": {"name": "r²SCAN, with Löwdin's projections of the states", "program": "our DFT code", "known_error": "In our tests on 61 crystals, our DFT code and VASP agreed within 0.05 eV on a centre and 1 point on a share nine times in ten, but another choice of orbitals often changes a share by 10 to 60% of itself, and typically moves a centre by 0.1 eV, or by 0.3 for an early metal's d and 0.7 for a metal's p."}, "notes": ["Our DFT code projects the states on free atoms' orbitals, made orthogonal by Löwdin's method, and our own script averages over energy, so counts and shares are approximate.", "A shell's centre is the mean energy of the middle 80% of its filled states, over all its element's atoms, and its marks are the means around their 10% and 90% points. Its count includes its share of the bonds, so a formally empty shell has one too.", "Energies are from the Fermi level, and states are counted down to −17 eV. A shell may have gaps between its marks, so its centre is a mean and needn't be a level. Weight in a distant band can pull a mark far out, and the centre too.", "Densities of states are of both spins, and are converged to about 5%, except beside narrow peaks and in dips. Those at the Fermi level are averaged over about 0.1 eV, so beside a steep edge they take in its tail.", "The rest of the states lies in shells that aren't named, such as most elements' outer s, or in no orbital, as between the atoms. Most metals' empty p shells aren't projected on, so their neighbours' counts and shares take in part of that weight.", "These states are calculated without spin–orbit coupling, which would split Sn 5p."], "values": {"filled_shells": {"Nb 4d": {"electrons_per_atom": 4.3, "centre_eV": -1.98, "lower_mark_eV": -4.3, "upper_mark_eV": -0.3}, "Mo 4d": {"electrons_per_atom": 5.3, "centre_eV": -1.95, "lower_mark_eV": -4.0, "upper_mark_eV": -0.4}, "Al 3p": {"electrons_per_atom": 2.2, "centre_eV": -2.51, "lower_mark_eV": -4.5, "upper_mark_eV": -0.6}, "Sn 5s": {"electrons_per_atom": 1.2, "centre_eV": -8.57, "lower_mark_eV": -9.1, "upper_mark_eV": -5.2}, "Sn 5p": {"electrons_per_atom": 2.8, "centre_eV": -3.41, "lower_mark_eV": -4.8, "upper_mark_eV": -1.0}}, "states_at_the_fermi_level_per_eV_per_atom": 0.5, "mean_states_per_eV_per_atom_in_ranges_from_the_fermi_level": {"−1.5 to 0 eV": 1.04, "−0.3 to 0 eV": 1.03, "0 to 0.3 eV": 0.3, "0 to 1.5 eV": 0.44}, "shares_at_the_fermi_level_percent": {"Nb 4d": 48, "Mo 4d": 36, "Al 3p": 5, "Sn 5p": 3, "the rest": 8}, "states_at_the_fermi_level_per_eV_per_atom_of_its_element": {"Nb 4d": 0.63, "Mo 4d": 0.48, "Al 3p": 0.18, "Sn 5s": 0.016, "Sn 5p": 0.12}}, "structure": {"cell": {"a": 7.261, "c": 8.877}, "sites": [["Nb", "9b", 0.0037, 0.7502, 0], ["Mo", "9b", 0.0845, 0.4145, 0.1617], ["Al", "3a", 0, 0, 0.2491], ["Sn", "3a", 0, 0, 0.746]], "relaxed_in": "r²SCAN", "starting_structure": "a calculated one from the Materials Project"}, "ground_state": {"method": "r²SCAN", "program": "our DFT code", "energy_above_hull_meV_per_atom": 32, "magnetic_order": "none"}, "notes_on_the_results": {"notes": ["Within 1.5 eV of the Fermi level the density of states, per eV and atom and averaged over about 0.1 eV, is highest (1.46) at −0.40 eV. It stays above half of that from −1.03 to −0.03 eV. Within 1.5 eV of the Fermi level it is lowest (0.30) at +0.15 eV."]}, "run_times": {"this_property": ["Our DFT code, r²SCAN single point with density of states (8 atoms, 7×7×7 k-mesh, 13×13×13 k-mesh for the density of states): 38 s on 16 vCPUs (AMD EPYC)."]}}